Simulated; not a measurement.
{"formula": "Ra2SrPoO6", "space_group": "R-3", "property": "relaxed structure and formation energy", "method": {"name": "r²SCAN", "program": "our DFT code", "known_error": "On oxides and halides in our tests, it missed measured formation enthalpies by 0.07 eV per atom and volumes by 1% on average."}, "notes": ["A learned potential took the relaxation's first steps, and DFT finished it. No distortion of lower symmetry was looked for, except any that an order of spins or orbitals brings, so the crystal may be unstable against one.", "The values with spin–orbit coupling rest on a further run, with no atom moved. All the others leave it out. In our tests on six compounds, our DFT code and VASP differed by 0.01 eV per atom on average in the coupling's effect on the formation energy.", "The hull is built from a list of measured and predicted phases of these elements, in the same method. Most of those were relaxed by a learned potential and then loosely by DFT, which in a few left the potential's cell as it was.", "Without spin–orbit coupling, which lowers free atoms of Tl, Pb, Bi and Po, the cohesive energy is too high.", "The density takes Po's mass number as 209.", "Our list of phases has no other structure of this formula, so none was compared.", "Nearly all the compounds of Po and Ra from which the hull is built are copies of like elements' compounds, so a missing competing phase is likelier than usual.", "Polonium and radium have no stable isotopes, so this crystal is radioactive."], "caution": "Some of these results are doubtful; see the notes after them.", "values": {"formation_energy_eV_per_atom": -2.283, "energy_above_hull_meV_per_atom": 0, "cohesive_energy_eV_per_atom": 4.68, "band_gap_eV": 2.33, "gap_is_direct": false, "least_direct_gap_eV": 2.42, "density_g_per_cm3": 8.05, "volume_Å3_per_atom": 17.43, "magnetic_order": "none", "formation_energy_with_spin_orbit_eV_per_atom": -2.208, "band_gap_with_spin_orbit_eV": 2.36, "least_direct_gap_with_spin_orbit_eV": 2.46, "dimensions_of_bonding": 3, "is_polar": false, "nearest_neighbours_Å": {"Po–O": 2.05, "Sr–O": 2.42, "Ra–O": 2.89}, "neighbours": {"Ra": "12 O at 2.89 to 3.41 Å [distorted RaO₁₂ cuboctahedron]", "Sr": "6 O at 2.42 Å [SrO₆ octahedron]", "Po": "6 O at 2.05 Å [PoO₆ octahedron]", "O": "1 Po at 2.05 Å, 1 Sr at 2.42 Å and 4 Ra at 2.89 to 3.41 Å"}, "shortest_distances_of_other_pairs_Å": {"Ra–Po": 3.8, "Ra–Sr": 3.83}, "lowest_mixture_of_other_formulas": [{"formula": "Ra3PoO6", "space_group": "P2_1/c", "share_of_atoms": 0.667, "formation_energy_eV_per_atom": -2.156, "structure_is_by_analogy": true}, {"formula": "Sr3PoO6", "space_group": "P-1", "share_of_atoms": 0.333, "formation_energy_eV_per_atom": -2.329, "structure_is_by_analogy": true}], "energy_above_that_mixture_meV_per_atom": -69}, "structure": {"cell": {"a": 6.293, "c": 15.25}, "sites": [["Ra", "6c", 0, 0, 0.2509], ["Sr", "3a", 0, 0, 0], ["Po", "3b", 0, 0, 0.5], ["O", "18f", 0.03, 0.4736, 0.244]], "relaxed_in": "r²SCAN", "before_relaxation": {"source": "a guess, made by putting other elements into another crystal's structure, with its cell estimated from like compounds, by learned potentials and a fit to DFT's volumes", "space_group": "R-3", "cell": {"a": 6.321, "c": 15.153}, "sites": [["Ra", "6c", 0, 0, 0.2519], ["Sr", "3a", 0, 0, 0], ["Po", "3b", 0, 0, 0.5], ["O", "18f", 0.0305, 0.4558, 0.2461]]}}, "notes_on_the_results": {"notes": ["Through its 12 O, Ra shares faces with 6 Ra, 4 Sr and 4 Po, and corners with 12 Ra. Through its 6 O, Sr shares faces with 8 Ra, and corners with 6 Po. Through its 6 O, Po shares faces with 8 Ra, and corners with 6 Sr.", "The formation energy is relative to bcc Ra, fcc Sr (ferromagnetic in r²SCAN, unlike the real metal; the moments lower that metal by about 8 meV per Sr atom), simple cubic Po and O₂ molecules.", "The relaxed crystal is itself among the listed phases, one built by analogy with a form of Ba₂SrTeO₆.", "No moments survive from a start with parallel spins.", "The band gap is indirect, from the zone-boundary point k = (0, 0.5, 1) to Γ. The least direct gap lies at Γ. Here k is in the reciprocal axes of the conventional cell.", "Spin–orbit coupling narrows the gap in r²SCAN little, if at all. In our tests on such compounds of Pb, Bi or Po, that gap was typically 20 to 30% narrower than HSE06's, which may itself be too wide."]}, "run_times": {"relaxation_and_ground_state": ["The learned potential PET-MAD, first guess at the structure, which DFT may not use (10 atoms): 12 s on 4 vCPUs (Intel Xeon).", "Our DFT code, r²SCAN single point, 3 runs (10 atoms): from 6 s (50 k-points) to 21 s (4×4×4 k-mesh, spin-polarised) on 4 vCPUs (Intel Xeon), summing to 39 s.", "Our DFT code, r²SCAN relaxation (10 atoms, 4×4×4 k-mesh, 9 steps): 42 s on 4 vCPUs (Intel Xeon).", "Our DFT code, r²SCAN single point with band energies, 2 runs (10 atoms, 4×4×4 k-mesh): 9 s (bands at 25 k-points) and 16 s (bands at 80 k-points) on 4 vCPUs (Intel Xeon).", "Our DFT code, r²SCAN+SOC single point with band energies (10 atoms, 50 k-points, bands at 8 k-points): 28 s on 16 vCPUs (Intel Xeon).", "Together these used 15 vCPU-minutes."]}}